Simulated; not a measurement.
{"formula": "Ti4HgCdN2", "space_group": "P-6m2", "property": "Bader charges", "method": {"name": "r²SCAN, with Bader's analysis of the density", "program": "our DFT code", "known_error": "In our tests on over 100 crystals, our DFT code's and VASP's mean charges of an element differed by 0.01 e in the median, and by about 0.3 e at most, in perchlorates, where our DFT code's match a calculation with all the electrons."}, "notes": ["Sites are numbered by element in the order of the structure's list, and are given only where an element's atoms differ by 0.05 e or more.", "A Bader charge is not an oxidation state: in a salt it's usually smaller, and in an alloy it also counts how the atoms share the space.", "Our own script averages the atoms' charges, and gives any maximum of the density on a bond between two like atoms of a non-metal or metalloid to those atoms.", "Electrons between the atoms, as in an electride, count as an atom's unless the density has a maximum there.", "The values leave out spin–orbit coupling."], "values": {"mean_charges_e": {"Ti": 1.45, "Hg": -1.02, "Cd": -0.81, "N": -1.97}, "charges_of_unlike_sites_e": {"Ti1": 1.39, "Ti2": 1.5}, "mean_basin_volumes_Å3": {"Ti": 10.3, "Hg": 24.7, "Cd": 24.2, "N": 11.8}}, "structure": {"cell": {"a": 3.071, "c": 13.929}, "sites": [["Ti", "2g", 0, 0, 0.3253], ["Ti", "2h", "1/3", "2/3", 0.1697], ["Hg", "1a", 0, 0, 0], ["Cd", "1d", "1/3", "2/3", 0.5], ["N", "2i", "2/3", "1/3", 0.2475]], "relaxed_in": "r²SCAN", "starting_structure": "a calculated one from the Open Quantum Materials Database"}, "ground_state": {"method": "r²SCAN", "program": "our DFT code", "energy_above_hull_meV_per_atom": 0, "magnetic_order": "none"}, "run_times": {"this_property": ["Our DFT code, r²SCAN single point with Bader charges (8 atoms, 1,024 k-points): 45 s on 4 vCPUs (Intel Xeon)."]}}